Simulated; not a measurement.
{"formula": "FeMo2Se4", "space_group": "P-1", "property": "spin–orbit splittings at the band edges", "method": {"name": "r²SCAN with spin–orbit coupling", "program": "dft", "known_error": "In our tests on 11 semiconductors with no atom heavier than tellurium, r²SCAN's split-off energies were typically 5% under the measured ones (in Carrier and Wei, arXiv:cond-mat/0403409), while its gaps are usually too narrow, and its spin splittings have had only one test against measurement (Sakano et al., arXiv:1205.3005)."}, "notes": ["The bands, and so the gap, were made self-consistent with spin–orbit coupling, with no atom moved.", "The crystal has an inversion, which with time reversal keeps every level twofold, so no band's spins are split.", "The remaining notes are on the crystal's structure and ground state.", "r²SCAN puts the magnetic metals Cr, Fe and Co too low in energy beside many of their compounds, so this crystal's energy above the hull may be too high."], "caution": "Some of these results are doubtful; see the notes after them.", "values": {"r²SCAN_gap_without_the_coupling_eV": 0.38, "r²SCAN_gap_with_the_coupling_eV": 0.33, "valence_top_at": "Γ", "conduction_bottom_at": "Γ", "valence_spin_splitting_meV": 0, "valence_spin_splitting_coefficient_α_eV_Å": 0, "conduction_spin_splitting_meV": 0, "conduction_spin_splitting_coefficient_α_eV_Å": 0}, "structure": {"cell": {"a": 6.612, "b": 6.618, "c": 6.714, "alpha": 92.64, "beta": 93.74, "gamma": 94.28}, "sites": [["Fe", "2i", 0.0538, 0.4078, 0.2408], ["Mo", "2i", 0.0839, 0.7631, 0.446], ["Mo", "2i", 0.2631, 0.463, 0.5926], ["Se", "2i", 0.1115, 0.3042, 0.8905], ["Se", "2i", 0.2313, 0.1348, 0.3735], ["Se", "2i", 0.2626, 0.7933, 0.7885], ["Se", "2i", 0.3679, 0.6172, 0.2646]], "relaxed_in": "r²SCAN", "starting_structure": "a guess, made by putting other elements into another crystal's structure, and relaxing or resizing it with learned potentials"}, "ground_state": {"method": "r²SCAN", "program": "dft", "energy_above_hull_meV_per_atom": 106, "magnetic_order": "none"}, "notes_on_the_results": {"notes": ["Without the coupling, the valence edge at Γ has three levels within 454 meV. With it, the second pair of levels there lies 216 meV lower than the first, and the third 557 meV lower. The closest fit to one threefold level has a split-off energy of 287 meV. That doesn't count as a value, since levels so far apart may be unrelated, and fit by chance.", "Without the coupling, the conduction edge isn't a threefold level that lies clear of the other bands, so it gets no split-off energy.", "The remaining notes are on the crystal's structure and ground state.", "In r²SCAN, a gap as narrow as this crystal's is often half the real one, or less."]}, "run_times": {"this_property": ["r²SCAN+SOC single point with band energies (14 atoms, 54 k-points, with a search for the band edges over many further k-points): 28 s on 16 vCPUs (AMD EPYC)."]}}